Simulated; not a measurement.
{"formula": "Sr2CaMoO6", "space_group": "Pmmn", "property": "surface energy and band edges", "of": {"face": "(1 0 0)", "termination": "half a plane of O, with O at 0.15 Å, Sr2CaMoO2 at 1.47 Å, O at 2.80 Å and 2 O at 2.91 Å beneath it as cut"}, "method": {"name": "r²SCAN on a slab, with HSE06 for the band edges that are marked so", "program": "dft", "known_error": "In our tests on ten faces, ionisation energies were on average 0.4 eV off in HSE06 and 0.8 in r²SCAN, and up to 1.1 and 1.7 too low (MgO), and seven faces' affinities 0.3 and 0.4 eV off on average, and up to 0.9 and 1.2; the surface energy is untested."}, "notes": ["The band edges are the crystal's own, and leave out the face's states in the gap.", "The cut leaves half of one plane on each side, and a face that ends in a whole plane can have very different values.", "The cut breaks 16.2 Sr–O (2.78 to 2.88 Å), 4.0 Ca–O (2.25 Å) and 4.0 Mo–O (1.86 Å) bonds per nm², besides 8.1 Sr–O (3.34 Å) contacts, for the two new faces together.", "The slab is bare and stoichiometric. A learned potential (PET-OMat) chose its cut and starting positions, from which r²SCAN relaxed it, with its middle held. A reconstruction may have been missed.", "The remaining notes are on the crystal's structure and ground state.", "A real form can lie above another if it is made at high pressure or temperature. DFT can also misrank two forms, as r²SCAN puts rutile above anatase, and hcp Co above bcc.", "The gap in r²SCAN is typically 20 to 30% too narrow, by our tests."], "caution": "Some of these results are doubtful; see the notes after them.", "values": {"surface_energy_J_per_m2": null, "ionisation_energy_eV": 5.91, "electron_affinity_eV": 3.49, "ionisation_energy_hse06_eV": 6.66, "electron_affinity_hse06_eV": 3.26, "gap_at_face_eV": 1.9, "filled_surface_states_above_valence_top_eV": 0.52, "tensile_surface_stress_averaged_over_directions_N_per_m": 2.0, "outer_atoms_move_out_from_slab_middle_A": {"O": -0.5}}, "structure": {"origin_choice": 2, "cell": {"a": 5.759, "b": 8.22, "c": 6.008}, "sites": [["Sr", "4e", 0.25, 0.0132, 0.2032], ["Ca", "2a", 0.25, 0.25, 0.7278], ["Mo", "2b", 0.25, 0.75, 0.7586], ["O", "4e", 0.25, 0.5188, 0.7787], ["O", "4f", 0.5058, 0.25, 0.4444], ["O", "4f", 0.5202, 0.25, 0.9977]], "relaxed_in": "r²SCAN", "starting_structure": "a calculated one from the Materials Project", "slab": {"atoms": 60, "thickness_A": 17.3, "surface_cell": {"a": 6.01, "b": 8.22, "gamma": 90.0}}}, "ground_state": {"method": "r²SCAN", "program": "dft", "energy_above_hull_meV_per_atom": 63, "magnetic_order": "none"}, "notes_on_the_results": {"notes": ["Relaxed in a learned potential, the crystal would itself distort in this face's cell. That may have lowered the surface energy by up to 0.31 J/m², so it isn't given as a value. The slab's free planes may have distorted too, so its other values are less sure.", "Relaxing moves O atoms by up to 1.2 Å, so the values are of a face that has rearranged, and may no longer end as it was cut.", "The surface energy isn't converged with thickness: a thinner slab gives 0.9 J/m².", "The surface stress isn't converged with thickness: a thinner slab gives 0.0 N/m.", "The remaining notes are on the crystal's structure and ground state.", "The crystal's relaxation began in space group Pmm2 with 20 atoms in the primitive cell, and ended within 0.03 Å of the higher symmetry of space group Pmmn.", "The crystal lies 63 meV per atom above another structure of this formula, a measured one (COD 1536764) in space group P2_1/c."]}, "run_times": {"this_property": ["The learned potential PET-OMat, first guess at the structure, which DFT may not use (20 atoms): 10 s on 4 vCPUs (AMD EPYC).", "The learned potential PET-OMat, screening and relaxations of candidate slabs, 3 runs (at most 128 atoms): from 91 s (1 face) to 14 min (12 faces) on 16 vCPUs (AMD EPYC), summing to 20 min.", "r²SCAN relaxation in a fixed cell, 9 runs (cell with vacuum): from 24 s (40 atoms, 6 k-points, 7 steps) to 56 s (60 atoms, 9 k-points, 12 steps) on 16 vCPUs (AMD EPYC), summing to 5.4 min.", "r²SCAN single point, 14 runs: from 14 s (40 atoms, 12 k-points, cell with vacuum) to 1.9 min (60 atoms, 63 k-points, cell with vacuum) on 16 vCPUs (AMD EPYC), summing to 9.3 min.", "r²SCAN single point, 7 runs: from 13 s (20 atoms, 48 k-points) to 45 s (40 atoms, 4 k-points, cell with vacuum) on 4 vCPUs (AMD EPYC), summing to 3.3 min.", "r²SCAN single point with band energies, 4 runs (60 atoms, cell with vacuum): from 53 s (12 k-points, bands at 22 k-points) to 67 s (16 k-points, bands at 22 k-points) on 16 vCPUs (AMD EPYC), summing to 3.9 min.", "r²SCAN single point with band energies, 2 runs (20 atoms, bands at 1 k-point): 10 s (24 k-points) and 13 s (32 k-points) on 4 vCPUs (AMD EPYC).", "HSE06 single point with band energies (20 atoms, 32 k-points, bands at 2 k-points): 26 s on 16 vCPUs (AMD EPYC).", "HSE06 single point, 3 runs (40 atoms, cell with vacuum): from 32 s to 41 s (both of those: 4 k-points) on 16 vCPUs (AMD EPYC), summing to 1.9 min.", "Together these used 11 vCPU-hours.", "These runs were for 5 cuts of its faces together."]}}